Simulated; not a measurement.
{"formula": "LaMgIr2Ga2", "space_group": "P-3m1", "property": "orbital make-up of the electronic states", "method": {"name": "r²SCAN, with Löwdin's projections of the states", "program": "our DFT code", "known_error": "In our tests on 61 crystals, our DFT code and VASP agreed within 0.05 eV on a centre and 1 point on a share nine times in ten, but another choice of orbitals often changes a share by 10 to 60% of itself, and typically moves a centre by 0.1 eV, or by 0.3 for an early metal's d and 0.7 for a metal's p."}, "notes": ["Our DFT code projects the states on free atoms' orbitals, made orthogonal by Löwdin's method, and our own script averages over energy, so counts and shares are approximate.", "A shell's centre is the mean energy of the middle 80% of its filled states, over all its element's atoms, and its marks are the means around their 10% and 90% points. Its count includes its share of the bonds, so a formally empty shell has one too.", "Energies are from the Fermi level, and states are counted down to −12 eV, or −17 for La 5d, Ga 4s and Ga 4p. A shell may have gaps between its marks, so its centre is a mean and needn't be a level. Weight in a distant band can pull a mark far out, and the centre too.", "Densities of states are of both spins, and are converged to about 5%, except beside narrow peaks and in dips. Those at the Fermi level are averaged over about 0.1 eV, so beside a steep edge they take in its tail.", "The rest of the states lies in shells that aren't named, such as most elements' outer s, or in no orbital, as between the atoms. Most metals' empty p shells aren't projected on, so their neighbours' counts and shares take in part of that weight.", "The d shell of La is wide enough to take in part of the neighbours' states, so its weight in the filled states and at the Fermi level can be too high.", "The f shell of La is empty in the free atom, so its count is mixed in from other states, and its weight in the filled states and at the Fermi level depends much on the projection.", "These states are calculated without spin–orbit coupling, which would split Ir 5d."], "values": {"filled_shells": {"La 5d": {"electrons_per_atom": 2.0, "centre_eV": -2.5, "lower_mark_eV": -6.2, "upper_mark_eV": -0.6}, "La 4f": {"electrons_per_atom": 0.2, "centre_eV": -1.59, "lower_mark_eV": -3.8, "upper_mark_eV": -0.3}, "Ir 5d": {"electrons_per_atom": 8.2, "centre_eV": -2.5, "lower_mark_eV": -4.4, "upper_mark_eV": -1.3}, "Ga 4s": {"electrons_per_atom": 1.3, "centre_eV": -7.1, "lower_mark_eV": -9.0, "upper_mark_eV": -2.7}, "Ga 4p": {"electrons_per_atom": 2.3, "centre_eV": -3.42, "lower_mark_eV": -6.6, "upper_mark_eV": -0.7}}, "states_at_the_fermi_level_per_eV_per_atom": 0.32, "mean_states_per_eV_per_atom_in_ranges_from_the_fermi_level": {"−1.5 to 0 eV": 0.48, "−0.3 to 0 eV": 0.36, "0 to 0.3 eV": 0.35, "0 to 1.5 eV": 0.53}, "shares_at_the_fermi_level_percent": {"Ga 4p": 35, "Ir 5d": 33, "La 5d": 13, "Ga 4s": 4, "La 4f": 3, "the rest": 11}, "states_at_the_fermi_level_per_eV_per_atom_of_its_element": {"La 5d": 0.26, "La 4f": 0.06, "Ir 5d": 0.32, "Ga 4s": 0.039, "Ga 4p": 0.34}}, "structure": {"cell": {"a": 4.344, "c": 6.997}, "sites": [["La", "1a", 0, 0, 0], ["Mg", "1b", 0, 0, 0.5], ["Ir", "2d", "1/3", "2/3", 0.3023], ["Ga", "2d", "1/3", "2/3", 0.6856]], "relaxed_in": "r²SCAN", "starting_structure": "a calculated one from the Alexandria database"}, "ground_state": {"method": "r²SCAN", "program": "our DFT code", "energy_above_hull_meV_per_atom": 2, "magnetic_order": "none"}, "notes_on_the_results": {"notes": ["Within 1.5 eV of the Fermi level the density of states, per eV and atom and averaged over about 0.1 eV, is highest (1.16) at the lower end of that range. Within 1.5 eV of the Fermi level it is lowest (0.32) at +0.05 eV."]}, "run_times": {"this_property": ["Our DFT code, r²SCAN single point with density of states (6 atoms, 500 k-points, 3,240-point k-mesh for the density of states): 11 s on 16 vCPUs (AMD EPYC)."]}}